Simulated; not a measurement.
{"formula": "ZnMnIn4S8", "space_group": "Cm", "property": "infrared spectrum", "method": {"name": "r²SCAN+rVV10, from the harmonic vibrations at Γ and the Born charges, with those charges from Berry phases, and with the electronic permittivity in PBEsol+U (U = 3.9 eV on Mn)", "program": "dft", "known_error": "In our tests of r²SCAN on 200 measured infrared and Raman lines of 41 crystals, half of the frequencies were within 1.6% and nine in ten within 7%, soft ones worst, but no intensity was compared with a measurement; none of those tests was on a magnet."}, "notes": ["By symmetry, the optical modes are 26A′ + 13A″, seen in both Raman and infrared spectra.", "Only a few kinds of bond are examined in naming a mode's motion, so it may also stretch others.", "The magnetic order has less symmetry than the atoms, and the modes are averaged over its domains, so any splitting that it causes is left out.", "The lines are at their harmonic, transverse frequencies. Stability away from Γ wasn't calculated. Intensities are areas, averaged over directions and for a mole of the formula as it's written. A relative one has the largest as 100. Brackets give the direction of the field that is absorbed. Only the main shares of the kinetic energy are given.", "The remaining notes are on the crystal's structure and ground state.", "Without a U, the gap in r²SCAN+rVV10 of a compound with moments on an open d shell can be several times too narrow.", "r²SCAN+rVV10 can choose the wrong magnetic order, or give one to a crystal that really has none."], "caution": "Some of these results are doubtful; see the notes after them.", "values": {"infrared_active_lines": 39, "strongest_line_cm-1": 217, "its_intensity_km_per_mol": 577, "total_intensity_km_per_mol": 4283, "highest_polar_longitudinal_frequency_cm-1": 392, "lines": [{"frequency_cm-1": 32, "symmetry": "A″ (∥ b)", "relative_intensity": 0, "raman_active": true, "kinetic_energy": "In 69%, S 23%"}, {"frequency_cm-1": 32, "symmetry": "A′ (⊥ b)", "relative_intensity": 0, "raman_active": true, "kinetic_energy": "In 69%, S 23%"}, {"frequency_cm-1": 42, "symmetry": "A″ (∥ b)", "relative_intensity": 0, "raman_active": true, "kinetic_energy": "In 56%, S 27%"}, {"frequency_cm-1": 43, "symmetry": "A′ (⊥ b)", "relative_intensity": 0, "raman_active": true, "kinetic_energy": "In 48%, S 28%, Zn 16%"}, {"frequency_cm-1": 64, "symmetry": "A″ (∥ b)", "relative_intensity": 0, "raman_active": true, "kinetic_energy": "In 83%, S 15%"}, {"frequency_cm-1": 67, "symmetry": "A′ (⊥ b)", "relative_intensity": 0, "raman_active": true, "kinetic_energy": "In 59%, Mn 25%"}, {"frequency_cm-1": 73, "symmetry": "A″ (∥ b)", "relative_intensity": 0, "raman_active": true, "kinetic_energy": "In 28%, S 28%, Mn 23%"}, {"frequency_cm-1": 77, "symmetry": "A″ (∥ b)", "relative_intensity": 2, "raman_active": true, "kinetic_energy": "In 34%, Zn 32%, S 22%"}, {"frequency_cm-1": 82, "symmetry": "A′ (⊥ b)", "relative_intensity": 0, "raman_active": true, "kinetic_energy": "In 68%, S 17%, Mn 15%"}, {"frequency_cm-1": 87, "symmetry": "A′ (⊥ b)", "relative_intensity": 0, "raman_active": true, "kinetic_energy": "In 52%, Zn 23%, S 19%"}, {"frequency_cm-1": 102, "symmetry": "A′ (⊥ b)", "relative_intensity": 0, "raman_active": true, "kinetic_energy": "In 42%, S 31%, Zn 26%"}, {"frequency_cm-1": 114, "symmetry": "A′ (⊥ b)", "relative_intensity": 0, "raman_active": true, "kinetic_energy": "In 69%, S 29%"}, {"frequency_cm-1": 126, "symmetry": "A′ (⊥ b)", "relative_intensity": 0, "raman_active": true, "kinetic_energy": "S 41%, Zn 33%, In 24%"}, {"frequency_cm-1": 148, "symmetry": "A″ (∥ b)", "relative_intensity": 11, "raman_active": true, "kinetic_energy": "S 93%"}, {"frequency_cm-1": 158, "symmetry": "A′ (⊥ b)", "relative_intensity": 18, "raman_active": true, "kinetic_energy": "S 77%"}, {"frequency_cm-1": 162, "symmetry": "A′ (⊥ b)", "relative_intensity": 8, "raman_active": true, "kinetic_energy": "Mn 34%, S 34%, In 29%"}, {"frequency_cm-1": 169, "symmetry": "A″ (∥ b)", "relative_intensity": 13, "raman_active": true, "kinetic_energy": "S 95%", "motion": "stretches In–S"}, {"frequency_cm-1": 186, "symmetry": "A′ (⊥ b)", "relative_intensity": 8, "raman_active": true, "kinetic_energy": "Mn 64%, In 27%"}, {"frequency_cm-1": 211, "symmetry": "A″ (∥ b)", "relative_intensity": 82, "raman_active": true, "kinetic_energy": "S 62%, Mn 36%"}, {"frequency_cm-1": 217, "symmetry": "A′ (⊥ b)", "relative_intensity": 100, "raman_active": true, "kinetic_energy": "S 69%, In 22%", "motion": "stretches In–S"}, {"frequency_cm-1": 228, "symmetry": "A′ (⊥ b)", "relative_intensity": 10, "raman_active": true, "kinetic_energy": "S 82%"}, {"frequency_cm-1": 231, "symmetry": "A′ (⊥ b)", "relative_intensity": 16, "raman_active": true, "kinetic_energy": "S 59%, Zn 35%", "motion": "stretches Zn–S"}, {"frequency_cm-1": 236, "symmetry": "A′ (⊥ b)", "relative_intensity": 43, "raman_active": true, "kinetic_energy": "S 70%, Zn 17%"}, {"frequency_cm-1": 240, "symmetry": "A″ (∥ b)", "relative_intensity": 28, "raman_active": true, "kinetic_energy": "S 82%, In 15%", "motion": "stretches In–S"}, {"frequency_cm-1": 263, "symmetry": "A′ (⊥ b)", "relative_intensity": 4, "raman_active": true, "kinetic_energy": "S 94%", "motion": "stretches In–S"}, {"frequency_cm-1": 269, "symmetry": "A′ (⊥ b)", "relative_intensity": 7, "raman_active": true, "kinetic_energy": "S 73%, In 27%", "motion": "stretches In–S"}, {"frequency_cm-1": 271, "symmetry": "A″ (∥ b)", "relative_intensity": 79, "raman_active": true, "kinetic_energy": "S 81%, In 19%", "motion": "stretches In–S"}, {"frequency_cm-1": 273, "symmetry": "A′ (⊥ b)", "relative_intensity": 72, "raman_active": true, "kinetic_energy": "S 79%, In 21%", "motion": "stretches In–S"}, {"frequency_cm-1": 275, "symmetry": "A′ (⊥ b)", "relative_intensity": 2, "raman_active": true, "kinetic_energy": "S 82%, In 17%", "motion": "stretches In–S"}, {"frequency_cm-1": 283, "symmetry": "A″ (∥ b)", "relative_intensity": 52, "raman_active": true, "kinetic_energy": "S 73%, Zn 22%", "motion": "stretches Zn–S"}, {"frequency_cm-1": 290, "symmetry": "A″ (∥ b)", "relative_intensity": 0, "raman_active": true, "kinetic_energy": "S 85%", "motion": "stretches In–S"}, {"frequency_cm-1": 296, "symmetry": "A′ (⊥ b)", "relative_intensity": 47, "raman_active": true, "kinetic_energy": "S 76%, In 23%", "motion": "stretches In–S"}, {"frequency_cm-1": 304, "symmetry": "A″ (∥ b)", "relative_intensity": 10, "raman_active": true, "kinetic_energy": "S 84%", "motion": "stretches In–S"}, {"frequency_cm-1": 315, "symmetry": "A′ (⊥ b)", "relative_intensity": 2, "raman_active": true, "kinetic_energy": "S 90%", "motion": "stretches In–S and Zn–S"}, {"frequency_cm-1": 329, "symmetry": "A′ (⊥ b)", "relative_intensity": 27, "raman_active": true, "kinetic_energy": "S 93%", "motion": "stretches In–S"}, {"frequency_cm-1": 329, "symmetry": "A′ (⊥ b)", "relative_intensity": 81, "raman_active": true, "kinetic_energy": "S 86%", "motion": "stretches In–S"}, {"frequency_cm-1": 340, "symmetry": "A′ (⊥ b)", "relative_intensity": 6, "raman_active": true, "kinetic_energy": "S 94%", "motion": "stretches In–S"}, {"frequency_cm-1": 356, "symmetry": "A′ (⊥ b)", "relative_intensity": 4, "raman_active": true, "kinetic_energy": "S 87%", "motion": "stretches In–S"}, {"frequency_cm-1": 390, "symmetry": "A′ (⊥ b)", "relative_intensity": 7, "raman_active": true, "kinetic_energy": "S 87%", "motion": "stretches In–S"}]}, "structure": {"cell": {"a": 24.998, "b": 3.879, "c": 6.701, "beta": 95.28}, "sites": [["Zn", "2a", 0, 0, 0], ["Mn", "2a", 0.1474, 0, 0.3855], ["In", "2a", 0.3007, 0, 0.7715], ["In", "2a", 0.4986, 0, 0.5113], ["In", "2a", 0.6453, 0, 0.8917], ["In", "2a", 0.7997, 0, 0.2678], ["S", "2a", 0.0945, 0, 0.0434], ["S", "2a", 0.2037, 0, 0.7354], ["S", "2a", 0.344, 0, 0.4513], ["S", "2a", 0.4657, 0, 0.8435], ["S", "2a", 0.5982, 0, 0.5323], ["S", "2a", 0.7033, 0, 0.2445], ["S", "2a", 0.8449, 0, 0.9515], ["S", "2a", 0.9632, 0, 0.3121]], "relaxed_in": "r²SCAN+rVV10", "starting_structure": "a calculated one from the Materials Project"}, "ground_state": {"method": "r²SCAN+rVV10", "program": "dft", "energy_above_hull_meV_per_atom": 37, "magnetic_order": "antiferromagnetic"}, "notes_on_the_results": {"notes": ["HSE06 gave no electronic permittivity. The response to a field didn't converge with the k-points of our usual mesh, and no finer one was run. So PBEsol stood in for HSE06, with a U of 3.9 eV on Mn. In our tests PBEsol+U's value was 8 to 34% above HSE06's in seven magnets, and 81% in one with a narrow gap, so it doesn't compare well with another crystal's in HSE06.", "The second strongest line, at 211 cm⁻¹, is 82% as strong as the strongest, so a small error could make them change places.", "The Born charges, as means over directions and each element's atoms, are 2.03 for Zn, 2.25 for Mn, 2.87 for In and −1.97 for S. A line's dipole needn't follow from the mean Born charges, since their principal values run from 1.54 to 2.67 for Mn, from 2.14 to 3.90 for In and from −2.45 to −0.88 for S."]}, "run_times": {"this_property": ["r²SCAN+rVV10 finite-difference Γ-point phonons with their ground state (28 atoms, 36 k-points, spin-polarised): 31 min on 16 vCPUs (AMD EPYC).", "r²SCAN+rVV10 single point with Berry-phase polarisation, 85 runs (28 atoms, 90 k-points, spin-polarised): 64 s to 2.2 min each on 16 vCPUs, summing to 2.4 h.", "HSE06 single point (28 atoms, 18 k-points, spin-polarised): 2.1 min on 16 vCPUs (AMD EPYC).", "HSE06 DFPT permittivity and Born charges with their ground state (28 atoms, 18 k-points, spin-polarised): 1.9 h on 32 vCPUs (AMD EPYC).", "PBEsol+U single point, 2 runs (28 atoms, spin-polarised): 17 s (18 k-points) and 47 s (60 k-points) on 16 vCPUs (AMD EPYC).", "PBEsol+U single point with band energies, 2 runs (28 atoms, 60 k-points, spin-polarised): 63 s (bands at 29 k-points) and 2.3 min (bands at 131 k-points) on 16 vCPUs (AMD EPYC).", "PBEsol+U DFPT permittivity and Born charges with their ground state (28 atoms, 36 k-points, 90-point k-mesh for the density and further k-points of its own for the field's response, spin-polarised): 13 min on 32 vCPUs (AMD EPYC).", "Together these used 115 vCPU-hours."]}}